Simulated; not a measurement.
{"formula": "Ag3Au7Sn2", "space_group": "P2/m", "property": "Bader charges", "method": {"name": "r²SCAN, with Bader's analysis of the density", "program": "our DFT code", "known_error": "In our tests on over 100 crystals, our DFT code's and VASP's mean charges of an element differed by 0.01 e in the median, and by about 0.3 e at most, in perchlorates, where our DFT code's match a calculation with all the electrons."}, "notes": ["Sites are numbered by element in the order of the structure's list, and are given only where an element's atoms differ by 0.05 e or more.", "A Bader charge is not an oxidation state: in a salt it's usually smaller, and in an alloy it also counts how the atoms share the space.", "Our own script averages the atoms' charges, and gives any maximum of the density on a bond between two like atoms of a non-metal or metalloid to those atoms.", "Electrons between the atoms, as in an electride, count as an atom's unless the density has a maximum there.", "The values leave out spin–orbit coupling."], "structure": {"cell": {"a": 3.979, "b": 4.118, "c": 14.637, "beta": 97.67}, "sites": [["Ag", "1a", 0, 0, 0], ["Ag", "2n", 0.2144, 0.5, 0.4281], ["Au", "1e", 0.5, 0.5, 0], ["Au", "2m", 0.2883, 0, 0.576], ["Au", "2m", 0.4293, 0, 0.8564], ["Au", "2n", 0.0752, 0.5, 0.1539], ["Sn", "2m", 0.1421, 0, 0.2858]], "relaxed_in": "r²SCAN", "starting_structure": "a calculated one from the Alexandria database"}, "values": {"mean_charges_e": {"Ag": 0.17, "Au": -0.3, "Sn": 0.78}, "charges_of_unlike_sites_e": {"Ag1": 0.27, "Ag2": 0.12, "Au1": -0.12, "Au2": -0.44, "Au3": -0.26, "Au4": -0.27}, "mean_basin_volumes_Å3": {"Ag": 17.0, "Au": 20.9, "Sn": 20.3}}, "ground_state": {"method": "r²SCAN", "program": "our DFT code", "energy_above_hull_meV_per_atom": 79, "magnetic_order": "none"}, "notes_on_the_results": {"notes": ["The remaining notes are on the crystal's structure and ground state.", "The crystal's structure is within 0.1 Å of space group Cmmm."]}, "run_times": {"this_property": ["Our DFT code, r²SCAN single point with Bader charges (12 atoms, 396 k-points): 14 s on 16 vCPUs (AMD EPYC)."]}}